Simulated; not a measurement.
{"formula": "Ca2BN2H", "space_group": "Pnma", "property": "effective masses", "method": {"name": "r²SCAN without spin–orbit coupling or phonons, as the bare bands' conductivity masses, averaged over each edge's carriers at 300 K", "program": "The DFT code and BoltzTraP2 26.3.1", "known_error": "In our tests against HSE06 with spin–orbit coupling, r²SCAN's mean masses were 8% off for the electrons of 12 semiconductors and 13% off for the holes of nine, which were mostly too light."}, "notes": ["A carrier's mass is the harmonic mean over directions.", "The distance to the next band is the least at one k-point, among the states within 0.1 eV of the edge.", "Coordinates of k are in the reciprocal axes of the conventional cell.", "The remaining notes are on the crystal's structure and ground state.", "The gap in r²SCAN is typically 20 to 30% too narrow, by our tests."], "structure": {"cell": {"a": 9.158, "b": 3.654, "c": 9.953}, "sites": [["Ca", "4c", 0.0264, 0.25, 0.1557], ["Ca", "4c", 0.1768, 0.25, 0.5241], ["B", "4c", 0.2344, 0.25, 0.8236], ["N", "4c", 0.1525, 0.25, 0.9359], ["N", "4c", 0.321, 0.25, 0.7171], ["H", "4c", 0.4592, 0.25, 0.104]], "relaxed_in": "r²SCAN", "starting_structure": "a measured one from the Crystallography Open Database"}, "values": {"electron_mass_mₑ": 1.3, "electron_masses_by_direction_mₑ": {"along a": 1.0, "along c": 1.4, "along b": 1.8}, "electron_density_of_states_mass_mₑ": 2.3, "effective_density_of_conduction_states_at_300_K_per_cm3": 8.9e+19, "conduction_bottom_at": "zone-boundary point k = (0, 0.5, 0.5)", "distance_to_the_next_conduction_band_eV": 0.0, "hole_mass_mₑ": 1.5, "hole_masses_by_direction_mₑ": {"along b": 1.1, "along a": 1.6, "along c": 1.9}, "hole_density_of_states_mass_mₑ": 1.4, "effective_density_of_valence_states_at_300_K_per_cm3": 3.9e+19, "valence_top_at": "Γ", "distance_to_the_next_valence_band_eV": 0.06}, "ground_state": {"method": "r²SCAN", "program": "dft", "energy_above_hull_meV_per_atom": 0, "magnetic_order": "none"}, "notes_on_the_results": {"notes": ["Two bands meet at the conduction bottom."]}, "run_times": {"this_property": ["r²SCAN single point with band energies, 6 runs (24 atoms, 32 k-points): from 8 s (bands at 24 k-points) to 25 s (bands at 217 k-points) on 16 vCPUs (AMD EPYC), summing to 1.8 min.", "BoltzTraP2, band interpolation and Boltzmann transport (24 atoms, 10 bands, 482 irreducible k-points): 13 s on 4 vCPUs (AMD EPYC).", "Together these used 29 vCPU-minutes."]}}